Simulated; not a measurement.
{"formula": "C8H20NiO8", "space_group": "P-1", "property": "relaxed structure and formation energy", "method": {"name": "r²SCAN+rVV10", "program": "dft", "known_error": "On molecular and organic crystals with hydrogen in our tests, none with a Hubbard U, it put 14 formation energies 0.1 eV per atom below their measured enthalpies, and made volumes 5% too small, on average. Its competing phases and elements may have used one too. Put on one zero, their energies agreed within 0.13 meV per atom in nine of ten, but about one magnetic run in fifty ended in another state."}, "notes": ["The hull is built from a list of measured and predicted phases of these elements, in the same method. Most of those were relaxed by a learned potential and then loosely by DFT, which in a few left the potential's cell as it was.", "In our tests the cohesive energies of 22 transition metals missed by 0.4 eV per atom on average, and a compound carries its elements' errors in proportion.", "The formation energy leaves out zero-point energy, which matters with so much hydrogen.", "An organic compound can lie far above the hull and still keep, since its bonds change only over high barriers.", "The groups are judged by their atoms' distances, and leave out bonds to metals.", "A label such as H1 counts that element's sites, in the structure's order.", "Our list of phases has no other structure of this formula, so none was compared.", "Its gap is called direct or indirect in the zone of the magnetic cell, which is twice as large as the crystal's primitive cell and folds its bands.", "Without a U, the gap in r²SCAN+rVV10 of a compound with moments on an open d shell can be several times too narrow.", "r²SCAN+rVV10 can choose the wrong magnetic order, or give one to a crystal that really has none."], "structure": {"cell": {"a": 4.779, "b": 6.197, "c": 10.317, "alpha": 74.31, "beta": 85.83, "gamma": 77.16}, "sites": [["Ni", "1a", 0, 0, 0], ["H", "2i", 0.0761, 0.513, 0.3861], ["H", "2i", 0.177, 0.3263, 0.8189], ["H", "2i", 0.2259, 0.0945, 0.4013], ["H", "2i", 0.2543, 0.6479, 0.951], ["H", "2i", 0.2936, 0.6944, 0.5438], ["H", "2i", 0.4217, 0.0994, 0.8351], ["H", "2i", 0.3636, 0.5663, 0.2755], ["H", "2i", 0.4127, 0.2726, 0.5673], ["H", "2i", 0.4955, 0.7558, 0.9858], ["H", "2i", 0.4706, 0.8599, 0.6989], ["C", "2i", 0.1338, 0.2437, 0.1977], ["C", "2i", 0.2965, 0.4391, 0.3608], ["C", "2i", 0.3073, 0.2201, 0.3189], ["C", "2i", 0.4903, 0.3922, 0.4805], ["O", "2i", 0.0961, 0.6096, 0.8272], ["O", "2i", 0.2138, 0.159, 0.8325], ["O", "2i", 0.2312, 0.103, 0.1255], ["O", "2i", 0.3161, 0.7112, 0.0212]], "relaxed_in": "r²SCAN+rVV10", "before_relaxation": {"source": "a measured one from the Crystallography Open Database", "space_group": "P-1", "cell": {"a": 4.874, "b": 6.329, "c": 10.56, "alpha": 76.78, "beta": 87.79, "gamma": 76.97}, "sites": [["Ni", "1a", 0, 0, 0], ["H", "2i", 0.1134, 0.4972, 0.38], ["H", "2i", 0.169, 0.293, 0.829], ["H", "2i", 0.2578, 0.1148, 0.388], ["H", "2i", 0.272, 0.652, 0.955], ["H", "2i", 0.3176, 0.6805, 0.5393], ["H", "2i", 0.357, 0.113, 0.836], ["H", "2i", 0.3672, 0.5414, 0.2895], ["H", "2i", 0.4232, 0.2949, 0.5508], ["H", "2i", 0.447, 0.745, 0.999], ["H", "2i", 0.487, 0.8428, 0.7008], ["C", "2i", 0.1429, 0.2403, 0.1974], ["C", "2i", 0.3062, 0.4346, 0.3598], ["C", "2i", 0.3183, 0.2198, 0.3165], ["C", "2i", 0.4934, 0.3938, 0.4792], ["O", "2i", 0.0786, 0.6133, 0.8267], ["O", "2i", 0.2047, 0.1598, 0.8432], ["O", "2i", 0.232, 0.0976, 0.1283], ["O", "2i", 0.3135, 0.7193, 0.0158]]}}, "values": {"formation_energy_eV_per_atom": -0.672, "energy_above_hull_meV_per_atom": 55, "cohesive_energy_eV_per_atom": 4.35, "band_gap_eV": 3.61, "gap_is_direct": false, "least_direct_gap_eV": 3.65, "density_g_per_cm3": 1.75, "volume_Å3_per_atom": 7.75, "magnetic_order": "antiferromagnetic", "kind_of_order_is_decided_in_this_method": true, "net_moment_μB_per_formula_unit": 0.0, "covalent_groups_of_non_metals_per_formula_unit": {"C8H12O4": 1, "H2O": 4}, "dimensions_of_bonding": 1, "is_polar": false, "nearest_neighbours_Å": {"H–O": 0.97, "H–C": 1.09, "C–O": 1.25, "Ni–O": 2.04}, "neighbours": {"Ni": "6 O (2 at 2.04 and 4 at 2.07 Å) [NiO₆ octahedron]", "H1, H3, H5, H7, H8 and H10": "1 C at 1.09 to 1.10 Å", "H2 and H4": "1 O at 0.98 to 1.00 Å, facing 1 O at 1.63 to 1.74 Å (O–H···O 165 to 169°)", "H6 and H9": "1 O at 0.97 to 0.98 Å, facing 1 O at 1.84 to 1.88 Å (O–H···O 160 to 163°)", "C1": "2 O at 1.25 and 1.28 Å (123° apart) and 1 C at 1.51 Å", "C2, C3 and C4": "2 H at 1.09 to 1.10 Å (106° apart) and 2 C at 1.51 to 1.52 Å (C–C–C 111 to 116°)", "O1": "1 C at 1.25 Å", "O2 and O4": "2 H at 0.97 to 1.00 Å (104 to 109° apart) and 1 Ni at 2.04 to 2.07 Å", "O3": "1 C at 1.28 Å and 1 Ni at 2.07 Å (C–O–Ni 127°)"}, "lowest_mixture_of_other_formulas": [{"formula": "H2O", "space_group": "R-3", "share_of_atoms": 0.649, "formation_energy_eV_per_atom": -1.067, "structure_is_from": "the Materials Project"}, {"formula": "C", "share_of_atoms": 0.189}, {"formula": "CH4", "space_group": "I-43m", "share_of_atoms": 0.135, "formation_energy_eV_per_atom": -0.258, "structure_is_from": "the Materials Project"}, {"formula": "Ni", "share_of_atoms": 0.027}], "energy_above_that_mixture_meV_per_atom": 55}, "measured": ["Measured at an unlisted temperature: a = 4.874 Å, b = 6.329 Å, c = 10.560 Å, α = 76.78°, β = 87.79° and γ = 76.97° (Zhang and Zheng, Zeitschrift für Kristallographie - New Crystal Structures 218, 231, 2003; COD 8100332). The relaxed volume is 7.2% smaller. In the measured cell, the relaxed fractional coordinates put every atom but H within 0.13 Å of its measured place, and every H within 0.31 Å. A measured place of H is often rough, above all where it was found with X-rays, which hardly see H and put it too near the atom that it is bonded to.", "Measured: volume 8.35 Å³/atom (293 K, diffraction)."], "notes_on_the_results": {"notes": ["DFT reaches this structure both by itself and after a learned potential has taken the relaxation's first steps. No distortion of lower symmetry was looked for, except any that an order of spins or orbitals brings, so the crystal may be unstable against one.", "Its volume ends 7% smaller than in the measured structure from which it began. The calculation leaves out thermal and zero-point expansion.", "The strongest bonds, judged by their lengths, form chains, and the shortest contact between those is H–O at 1.74 Å. Between atoms other than H it is O–O at 2.71 Å.", "The formation energy is relative to ferromagnetic fcc Ni, H₂ molecules, graphite and O₂ molecules."]}, "run_times": {"relaxation_and_ground_state": ["The learned potential PET-OMat, first guess at the structure, which DFT may not use (37 atoms): 13 s on 4 vCPUs (Intel Xeon).", "r²SCAN+rVV10 single point, 16 runs: from 6 s (37 atoms, 24 k-points, spin-polarised, light settings) to 18 s (74 atoms, 12 k-points, spin-polarised, light settings) on 16 vCPUs (AMD EPYC), summing to 2.5 min.", "r²SCAN+rVV10 relaxation, 6 runs (spin-polarised): from 13 s (37 atoms, 36 k-points, 2 steps) to 48 s (74 atoms, 84 k-points, 2 steps) on 16 vCPUs (AMD EPYC), summing to 2.9 min.", "r²SCAN+rVV10 single point with band energies, 2 runs (74 atoms, 84 k-points, spin-polarised): 59 s (bands at 36 k-points) and 66 s (bands at 76 k-points) on 16 vCPUs (AMD EPYC).", "Together these used 2.0 vCPU-hours."]}}